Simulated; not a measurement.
{"formula": "Sc6Co2Au", "space_group": "Immm", "property": "Mössbauer parameters", "of": {"nucleus": "197Au"}, "method": {"name": "r²SCAN", "program": "dft", "known_error": "Those of linear gold(I) were 11 to 38% too small, and those of square-planar gold(III) up to 1.9 mm/s off, most of all where the measured one is near zero. These runs use the DFT code's usual PAW data, as the ground state did."}, "notes": ["The hyperfine field rests on the calculated magnetic order, leaves out its orbital and dipolar parts, which can be as large, and isn't given as a value. It has hardly been tested at this nucleus, and may be several times off.", "Spin–orbit coupling is left out, which can move the gradients at and beside Au. In our tests it moved some heavy elements' by next to nothing, and Bi's in Bi₂Se₃ by over half.", "The gradients are those of the magnetic state, whose order, uneven filling of the orbitals or slight distortion can give a site a gradient or an asymmetry that the structure's symmetry forbids.", "The line was fitted to shifts from −1.47 to +2.45 mm/s, so one outside that range may be further off.", "The remaining notes are on the crystal's structure and ground state.", "r²SCAN puts the magnetic metals Cr, Fe and Co too low in energy beside many of their compounds, so one that has been made can seem unstable, most of all where that element is among its competing phases."], "caution": "The crystal's structure or ground state is in some doubt; see the notes after the results.", "values": {"sites": {"Au1": {"isomer_shift_mm_per_s": null, "quadrupole_splitting_mm_per_s": 0.98, "Vzz_1e21_V_per_m2": 9.24, "asymmetry": 0.01, "Vzz_axis": "along c", "contact_hyperfine_field_T": null}, "Au2": {"isomer_shift_mm_per_s": null, "quadrupole_splitting_mm_per_s": -0.62, "Vzz_1e21_V_per_m2": -5.81, "asymmetry": 0.14, "Vzz_axis": "along b", "contact_hyperfine_field_T": null}}}, "structure": {"cell": {"a": 8.786, "b": 8.673, "c": 9.163}, "sites": [["Sc", "8l", 0, 0.1921, 0.1719], ["Sc", "8m", 0.3025, 0, 0.2442], ["Sc", "8n", 0.3159, 0.2801, 0], ["Co", "4e", 0.1581, 0, 0], ["Co", "4i", 0, 0, 0.3818], ["Au", "2b", 0, 0.5, 0.5], ["Au", "2d", 0.5, 0, 0.5]], "relaxed_in": "r²SCAN", "starting_structure": "a calculated one from the Alexandria database"}, "ground_state": {"method": "r²SCAN", "program": "dft", "energy_above_hull_meV_per_atom": 43, "magnetic_order": "antiferromagnetic"}, "notes_on_the_results": {"notes": ["The parameters are for atoms at rest. Velocities are for the γ ray of 77.3 keV. The splitting has the sign of eQVzz, for the ground level's tabulated quadrupole moment Q of +547 mb (Stone, IAEA, INDC(NDS)-0833, 2021). A site's number counts its element's sites in the structure's order.", "At Au1 the isomer shift comes out as +6.35 mm/s.", "At Au1 the calculation gives a contact hyperfine field of size 46.7 T.", "At Au2 the isomer shift comes out as +5.11 mm/s.", "At Au2 the calculation gives a contact hyperfine field of size 6.7 T.", "By Löwdin's projections in the DFT code, Au1's d orbitals hold 9.53 electrons, and dxy + dx²−y² − (dxz + dyz)/2 − dz² is 0.00, with z along the axis of Vzz; Au2's d orbitals hold 9.54 electrons, and dxy + dx²−y² − (dxz + dyz)/2 − dz² is −0.01, with z along the axis of Vzz. These counts move charge from anions to cations, so they compare only between sites with like neighbours, and to about 0.03 electron. A positive imbalance makes Vzz more positive, but uneven p orbitals, which aren't counted, often outweigh it.", "The isomer shift is against a source in Pt, from the density at the nucleus by a straight line that is fitted to the measured shifts of 12 sites. It misses those by nearly a fifth of their range, so the shift isn't given as a value.", "The remaining notes are on the crystal's structure and ground state.", "DFT often gives a metal weak moments that the real one lacks, so this one's may not be real."]}, "run_times": {"this_property": ["r²SCAN single point with electric field gradients (36 atoms, 150 k-points, spin-polarised): 2.9 min on 16 vCPUs (Intel Xeon).", "r²SCAN single point with electric field gradients on a coarser k-mesh as a check (36 atoms, 96 k-points, spin-polarised): 2.9 min on 16 vCPUs (Intel Xeon).", "r²SCAN single point, 2 runs (36 atoms, 128 k-points, spin-polarised): 3.7 to 8.6 min each on 16 vCPUs (AMD EPYC).", "Together these used 4.8 vCPU-hours."]}}